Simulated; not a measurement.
{"formula": "Sr3LaAg4", "space_group": "P4/mmm", "property": "plasma frequency and Fermi velocity", "method": {"name": "r²SCAN", "program": "The DFT code and BoltzTraP2 26.3.1", "known_error": "In our tests on 28 metals, its plasma frequencies missed the measured ones by 13% in the median and were mostly too high, most of all in the magnets Fe and FeSn, at 1.7 and 2.6 times the measured."}, "notes": ["BoltzTraP2 interpolated the bands from 1467 irreducible k-points. The sums over the Fermi surface are at 300 K, without spin–orbit coupling. The plasma frequency is Drude's, unscreened. All electrons are taken to have one mean free path λ, which isn't calculated. Correlations that make electrons heavier are left out."], "structure": {"cell": {"a": 3.882, "c": 15.512}, "sites": [["Sr", "1a", 0, 0, 0], ["Sr", "2g", 0, 0, 0.2523], ["La", "1b", 0, 0, 0.5], ["Ag", "2h", 0.5, 0.5, 0.1246], ["Ag", "2h", 0.5, 0.5, 0.3879]], "relaxed_in": "r²SCAN", "starting_structure": "a calculated one from the Alexandria database"}, "values": {"plasma_frequency_eV": 4.28, "rms_fermi_velocity_1e5_m_per_s": 4.93, "resistivity_times_mean_free_path_1e-16_ohm_m2": 14.2, "lowest_plasma_frequency_eV": 3.86, "highest_plasma_frequency_eV": 4.47, "resistivity_times_mean_free_path_along_best_axis_1e-16_ohm_m2": 12.7, "resistivity_times_mean_free_path_along_worst_axis_1e-16_ohm_m2": 18.6}, "ground_state": {"method": "r²SCAN", "program": "dft", "energy_above_hull_meV_per_atom": 44, "magnetic_order": "none"}, "notes_on_the_results": {"notes": ["The plasma frequency is 4.47 eV in the ab plane and 3.86 along c, with a root mean square of 4.28. On their own k-mesh, these sums have 0.84 states per eV and atom at the Fermi level.", "The resistivity times λ is 12.7 × 10⁻¹⁶ Ω m² in the ab plane and 18.6 along c, with a harmonic mean of 14.2."]}, "run_times": {"this_property": ["r²SCAN single point with band energies, 2 runs (8 atoms, 196 k-points): 20 s (bands at 44 k-points) and 28 s (bands at 98 k-points) on 4 vCPUs (AMD EPYC).", "r²SCAN single point with band energies, 8 runs (8 atoms, 196 k-points): from 11 s (bands at 225 k-points) to 19 s (bands at 733 k-points) on 16 vCPUs (AMD EPYC), summing to 2.2 min.", "BoltzTraP2, band interpolation and Boltzmann transport, 5 runs (8 atoms, 7 bands): from 5 s (44 irreducible k-points) to 22 s (1,467 irreducible k-points) on 4 vCPUs (AMD EPYC), summing to 46 s.", "Together these used 41 vCPU-minutes."]}}